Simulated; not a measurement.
{"material": "amorphous La₃₀Zr₂₇Ta₂₅Al₁₈ oxide", "family": "amorphous high-κ oxides", "design": {"base": "Zr", "second": "La", "second_percent": 30, "third": "Al", "third_percent": 18, "fourth": "Ta", "fourth_percent": 25, "nitrogen": 0}, "nominal_atomic_percent": {"Al": 6.24, "La": 10.4, "O": 65.34, "Ta": 8.67, "Zr": 9.36}, "method": "One cell of this glass, which learned potentials quenched from the melt and DFT then relaxed. One cell's values scatter about the glass's. Springs kept the hot anions from pairing. So fast a quench leaves more disorder than a real glass has, and the composition may really crystallise or unmix. VASP then calculated the cells in r²SCAN+rVV10 at one k-point, without spin. A cell counts as relaxed if no force is over 0.15 eV/Å. A learned potential proposes how the ions follow a strain or a field, and directions in which it slides are pinned. That can leave one cell's modulus a fifth too high. The moduli are Voigt's averages, an upper bound. Neighbours are counted within 1.32 times the cation's usual distance to its three nearest anions, and their means are over the cations. The mean bond length averages each kind of bond's median. The formation energy is from the elements' crystals and molecules, whose runs had their own cutoff and k-meshes, with no correction. The electrons' responses are plain r²SCAN's. The spectrum is of independent electrons on a finer mesh, with the empty bands raised by HSE06's shift. Tauc's line is fitted where α is 30,000 to 200,000 per cm, and no gap is given where it ends well below the cells' lowest transitions. The index is at 633 nm, from ε∞ in a finite field, with that spectrum's dispersion.", "check_against_measurements": {"summary": "Against measurements on dense films and bulk glasses of oxides and oxynitrides, this method's mean error, and its root-mean-square error in a change, were: density 1% low and 5% (45 cases); Young's modulus 18% low and 21% (29 cases); index 1% high and 3% (34 cases); dielectric constant κ 3% low and 37% (76 cases); Tauc gap 13% low and 23% (31 cases, and 1 with no value). Over amorphous materials of all sorts, they were 1% high and 2% for 50 bond lengths, and 1% high and 13% for 53 coordination numbers. No formation energy or thermal conductivity was compared.", "properties": {"density": {"bar": "met", "least_change_taken_as_resolved": "12%"}, "Young's modulus": {"bar": "missed, with an error in a change of 21% (23% among films), against a bar of 11% and 64% for predicting no change", "least_change_taken_as_resolved": "26%"}, "refractive index": {"bar": "missed, with an error in a change of 4.1% among films, against a bar of 3.5% and 19% for predicting no change", "least_change_taken_as_resolved": "7%"}, "dielectric constant κ": {"bar": "missed, with an error in a change of 37% (45% among films), against a bar of 15% and 90% for predicting no change", "least_change_taken_as_resolved": "57%"}, "Tauc gap": {"bar": "missed, with an error in a change of 23%, against a bar of 9% and 39% for predicting no change", "least_change_taken_as_resolved": "26%"}, "mean bond length": {"bar": "missed, with an error in a change of 2.7% among films, against a bar of 2% and 22% for predicting no change", "least_change_taken_as_resolved": "4%"}, "mean coordination number": {"bar": "missed, with an error in a change of 13% (15% among films), against a bar of 10% and 69% for predicting no change", "least_change_taken_as_resolved": "17%"}}}, "known_limit": "In the comparison with measurements, five of nine films with much La or Zr had a calculated κ of 1.6 to 1.8 times the measured one, though two of LaLuO₃ had a third too little. So a rise in κ that comes from adding either may not be real.", "atoms_in_the_cell": {"Al": 6, "La": 11, "O": 66, "Ta": 9, "Zr": 9}, "density_g_per_cm3": 6.264, "youngs_modulus_gpa": 106.403, "mean_coordination": 6.286, "mean_bond_length_angstrom": 2.204, "formation_energy_ev_per_atom": -3.513, "static_dielectric_constant": 20.839, "refractive_index": 2.04, "tauc_gap_ev": 5.345, "bulk_modulus_gpa": 106.787, "shear_modulus_gpa": 39.883, "electronic_dielectric_constant": 4.034, "hse06_gap_between_levels_at_gamma_ev": 5.114, "failures": [], "structure_from_the_learned_potential": {"cubic_cell_side_angstrom": 11.187, "positions_angstrom": {"Al": [[5.028, 2.817, 7.01], [2.866, 6.877, 10.432], [0.322, 7.664, 10.968], [7.728, 0.688, 10.702], [8.218, 9.2, 5.247], [2.372, 8.661, 1.784]], "La": [[2.078, 3.751, 5.664], [10.88, 4.446, 0.211], [0.484, 11.012, 0.069], [4.672, 9.818, 10.148], [5.102, 7.792, 4.458], [8.417, 8.064, 10.148], [1.84, 10.46, 4.968], [10.746, 9.655, 7.809], [9.168, 4.421, 4.041], [4.138, 3.348, 10.966], [8.084, 3.565, 8.197]], "O": [[7.007, 3.184, 4.154], [0.436, 0.57, 9.055], [8.344, 9.332, 3.54], [6.128, 4.806, 10.786], [2.68, 10.178, 2.667], [0.243, 1.893, 1.413], [1.527, 5.984, 4.448], [5.463, 5.648, 3.533], [7.685, 10.81, 5.73], [6.011, 7.36, 10.72], [4.989, 1.667, 3.846], [7.367, 6.39, 8.463], [3.037, 8.496, 0.149], [2.993, 0.511, 9.935], [1.53, 6.38, 0.516], [10.893, 3.414, 5.241], [5.57, 3.538, 1.812], [0.953, 7.964, 6.684], [10.12, 6.599, 11.114], [8.962, 3.282, 1.855], [7.565, 0.575, 2.449], [7.509, 5.501, 1.659], [1.953, 5.629, 7.238], [1.764, 1.634, 3.95], [5.974, 7.979, 2.15], [10.891, 10.964, 5.716], [10.54, 10.73, 2.415], [9.244, 1.735, 7.166], [9.893, 7.281, 8.315], [4.082, 5.756, 1.11], [3.165, 3.928, 3.27], [3.919, 7.78, 9.025], [8.661, 3.887, 10.458], [10.775, 9.153, 10.157], [7.112, 7.923, 5.751], [0.629, 8.676, 1.293], [3.513, 2.187, 7.675], [3.407, 8.686, 5.673], [1.085, 1.804, 6.744], [9.205, 1.642, 4.274], [10.934, 4.554, 8.884], [7.134, 10.224, 10.9], [7.497, 1.243, 9.039], [4.66, 6.465, 6.895], [9.636, 8.389, 5.884], [2.258, 10.422, 7.438], [5.709, 3.956, 8.191], [5.148, 10.578, 1.122], [8.398, 9.865, 8.183], [3.632, 5.378, 9.764], [8.143, 4.909, 6.168], [0.555, 8.76, 4.033], [2.135, 3.837, 0.706], [10.045, 6.808, 3.622], [5.622, 10.403, 8.041], [1.305, 7.178, 9.374], [4.512, 3.679, 5.557], [0.606, 4.295, 2.598], [10.513, 5.897, 6.284], [6.335, 1.65, 6.551], [3.201, 1.654, 1.489], [5.735, 10.372, 3.706], [2.99, 7.447, 2.847], [9.337, 0.744, 0.19], [6.742, 2.018, 0.167], [8.665, 8.704, 1.181]], "Ta": [[0.257, 6.09, 8.056], [10.482, 1.638, 5.842], [7.176, 0.024, 7.621], [5.861, 6.347, 1.145], [2.15, 0.866, 8.268], [1.738, 2.637, 2.324], [0.193, 7.163, 4.991], [5.241, 3.798, 3.703], [7.411, 3.722, 0.677]], "Zr": [[10.085, 8.749, 2.594], [8.463, 6.759, 6.784], [6.889, 1.064, 4.39], [9.502, 1.222, 2.194], [2.326, 5.63, 2.312], [4.237, 0.245, 2.566], [5.345, 5.971, 8.775], [6.998, 9.782, 1.891], [2.995, 7.538, 7.234]]}}, "structure_relaxed_by_dft": {"cubic_cell_side_angstrom": 11.126, "positions_angstrom": {"Al": [[5.034, 2.864, 6.948], [2.91, 6.728, 10.519], [0.34, 7.606, 10.904], [7.643, 0.703, 10.658], [8.197, 9.171, 5.236], [2.311, 8.626, 1.799]], "La": [[2.102, 3.684, 5.647], [10.825, 4.407, 0.206], [0.511, 10.911, 0.161], [4.629, 9.75, 10.095], [5.072, 7.788, 4.473], [8.361, 8.002, 10.091], [1.842, 10.398, 4.97], [10.721, 9.6, 7.797], [9.182, 4.42, 3.98], [4.136, 3.185, 10.735], [8.086, 3.564, 8.153]], "O": [[6.979, 3.223, 4.014], [0.538, 0.649, 9.106], [8.265, 9.286, 3.528], [6.111, 4.826, 10.706], [2.567, 10.156, 2.634], [0.239, 1.871, 1.403], [1.531, 5.926, 4.427], [5.269, 5.697, 3.373], [7.647, 10.773, 5.698], [6.007, 7.332, 10.707], [4.959, 1.75, 3.737], [7.37, 6.303, 8.428], [2.892, 8.5, 0.129], [3.234, 0.703, 9.81], [1.454, 6.312, 0.575], [10.877, 3.337, 5.201], [5.452, 3.709, 1.696], [0.953, 7.892, 6.688], [10.051, 6.558, 11.03], [8.95, 3.26, 1.824], [7.501, 0.568, 2.429], [7.476, 5.448, 1.732], [1.942, 5.56, 7.182], [1.913, 1.555, 3.868], [5.953, 7.932, 2.16], [10.79, 10.851, 5.648], [10.498, 10.676, 2.433], [9.204, 1.669, 7.17], [9.861, 7.243, 8.266], [3.934, 5.966, 0.925], [3.138, 3.891, 3.247], [3.944, 7.667, 9.069], [8.593, 3.865, 10.406], [10.772, 9.105, 10.094], [7.082, 7.901, 5.737], [0.571, 8.602, 1.31], [3.468, 2.267, 7.512], [3.367, 8.639, 5.686], [1.106, 1.668, 6.649], [9.11, 1.628, 4.261], [10.847, 4.463, 8.82], [7.043, 10.182, 10.838], [7.393, 1.276, 9.008], [4.66, 6.439, 6.887], [9.612, 8.336, 5.847], [2.265, 10.307, 7.508], [5.702, 3.905, 8.202], [5.051, 10.462, 1.15], [8.359, 9.824, 8.147], [3.585, 5.241, 9.652], [8.083, 4.872, 6.089], [0.57, 8.702, 4.013], [2.173, 3.801, 0.673], [9.982, 6.759, 3.611], [5.564, 10.344, 7.968], [1.328, 7.059, 9.358], [4.56, 3.766, 5.507], [0.6, 4.259, 2.572], [10.448, 5.831, 6.25], [6.299, 1.672, 6.477], [3.18, 1.605, 1.379], [5.646, 10.371, 3.744], [2.954, 7.443, 2.871], [9.266, 0.719, 0.186], [6.656, 2.006, 0.24], [8.622, 8.698, 1.16]], "Ta": [[0.264, 6.021, 8.03], [10.397, 1.582, 5.797], [7.126, 0.04, 7.581], [5.791, 6.266, 1.194], [2.193, 0.881, 8.221], [1.768, 2.62, 2.262], [0.209, 7.122, 4.992], [5.199, 3.808, 3.644], [7.364, 3.722, 0.699]], "Zr": [[10.004, 8.68, 2.6], [8.417, 6.708, 6.74], [6.835, 1.072, 4.351], [9.438, 1.206, 2.172], [2.317, 5.615, 2.342], [4.148, 0.255, 2.569], [5.34, 5.937, 8.816], [6.929, 9.72, 1.869], [3.005, 7.468, 7.261]]}}, "run_times": ["melt and quench on the learned potential PET-MAD-S 1.6 (with VASP's single points, to correct its pressure), 6 runs (98 to 101 atoms): 7,258 to 11,271 s each on 4 vCPUs (AMD EPYC).", "r²SCAN+rVV10 relaxation in VASP, 6 runs (98 to 101 atoms): 764 to 1,901 s each on 16 vCPUs (AMD EPYC).", "r²SCAN response to a field in VASP, 4 runs (98 to 101 atoms): 1,884 to 4,570 s each on 16 vCPUs (AMD EPYC, Intel Xeon).", "r²SCAN+rVV10 force constants in VASP, 4 runs (98 to 101 atoms): 658 to 1,264 s each on 16 vCPUs (AMD EPYC, Intel Xeon).", "r²SCAN+rVV10 elastic constants in VASP, 6 runs (98 to 101 atoms): 1,264 to 3,439 s each on 16 vCPUs (AMD EPYC).", "HSE06 levels in VASP, 4 runs (98 to 101 atoms): 418 to 577 s each on 16 vCPUs (AMD EPYC).", "r²SCAN optical spectrum in VASP, 4 runs (98 to 101 atoms): 724 to 1,435 s each on 16 vCPUs (AMD EPYC).", "r²SCAN response to a field in VASP (again, by damped steps, as the Born charges had missed their sum rule) (98 atoms): 2,878 s on 16 vCPUs (Intel Xeon)."]}